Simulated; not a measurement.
{"formula": "Sr3Mg7In4", "space_group": "C2/m", "property": "relaxed structure and formation energy", "method": {"name": "r²SCAN", "program": "dft", "known_error": "On alloys and other crystals with few anions or none in our tests, it missed measured formation enthalpies by 0.05 eV per atom and volumes by 1.5% on average. Its competing phases and elements may have used any of our builds. Put on one zero, their energies agreed within 0.13 meV per atom in nine of ten, but about one magnetic run in fifty ended in another state."}, "notes": ["A learned potential took the relaxation's first steps, and DFT finished it. No distortion of lower symmetry was looked for, except any that an order of spins or orbitals brings, so the crystal may be unstable against one.", "The hull is built from a list of measured and predicted phases of these elements, in the same method. Most of those were relaxed by a learned potential and then loosely by DFT, which in a few left the potential's cell as it was.", "The states at the Fermi level are averaged over about 0.1 eV.", "A label such as Sr1 counts that element's sites, in the structure's order.", "The formation energy is relative to fcc Sr (ferromagnetic in r²SCAN, unlike the real metal; the moments lower that metal by about 8 meV per Sr atom), hcp Mg and tetragonal In.", "Our list of phases has no other structure of this formula, so none was compared."], "structure": {"cell": {"a": 17.992, "b": 4.879, "c": 10.969, "beta": 125.91}, "sites": [["Sr", "2a", 0, 0, 0], ["Sr", "4i", 0.3012, 0, 0.2966], ["Mg", "2c", 0, 0, 0.5], ["Mg", "4i", 0.1539, 0, 0.4208], ["Mg", "4i", 0.3259, 0, 0.9834], ["Mg", "4i", 0.4949, 0, 0.6966], ["In", "4i", 0.1193, 0, 0.8343], ["In", "4i", 0.3409, 0, 0.7248]], "relaxed_in": "r²SCAN", "before_relaxation": {"source": "a calculated one from the Alexandria database", "space_group": "C2/m", "cell": {"a": 18.031, "b": 4.896, "c": 11.094, "beta": 126.33}, "sites": [["Sr", "2a", 0, 0, 0], ["Sr", "4i", 0.3011, 0, 0.2962], ["Mg", "2c", 0, 0, 0.5], ["Mg", "4i", 0.1529, 0, 0.4205], ["Mg", "4i", 0.3273, 0, 0.983], ["Mg", "4i", 0.4939, 0, 0.6945], ["In", "4i", 0.1201, 0, 0.8342], ["In", "4i", 0.3411, 0, 0.7261]]}}, "values": {"formation_energy_eV_per_atom": -0.312, "energy_above_hull_meV_per_atom": 7, "cohesive_energy_eV_per_atom": 2.24, "band_gap_eV": 0.0, "states_at_fermi_level_per_eV_per_atom": 0.45, "unenhanced_sommerfeld_coefficient_mJ_per_K2_per_mol_of_atoms": 1.06, "density_g_per_cm3": 3.8, "volume_Å3_per_atom": 27.86, "magnetic_order": "none", "dimensions_of_bonding": 3, "is_polar": false, "nearest_neighbours_Å": {"Mg–In": 2.93, "Sr–In": 3.44}, "neighbours": {"Sr1": "6 In (2 at 3.53 and 4 at 3.62 Å) and 10 Mg (2 at 3.74, 4 at 3.89 and 4 at 4.08 Å)", "Sr2": "4 In (2 at 3.44 and 2 at 3.53 Å) and 10 Mg at 3.52 to 3.79 Å", "Mg1": "2 In at 2.97 Å (180° apart), 6 Mg (4 at 3.29 and 2 at 3.35 Å) and 4 Sr at 3.79 Å [cuboctahedron]", "Mg2": "3 In (2 at 2.95 and 1 at 3.05 Å), 5 Mg (2 at 3.28, 1 at 3.35 and 2 at 3.73 Å) and 4 Sr (1 at 3.62, 2 at 3.64 and 1 at 3.74 Å)", "Mg3": "4 In (2 at 2.93, 1 at 3.00 and 1 at 3.06 Å), 1 Mg at 3.07 Å and 5 Sr (2 at 3.52, 1 at 3.71 and 2 at 3.89 Å) [2 more Mg at 3.83 Å]", "Mg4": "3 In (1 at 2.96 and 2 at 3.05 Å), 5 Mg (1 at 3.07, 2 at 3.28 and 2 at 3.29 Å) and 4 Sr (1 at 3.63, 1 at 3.67 and 2 at 4.08 Å)", "In1": "6 Mg at 2.93 to 3.06 Å and 3 Sr at 3.53 Å", "In2": "5 Mg at 2.95 to 3.05 Å and 4 Sr (2 at 3.44 and 2 at 3.62 Å)"}, "lowest_mixture_of_other_formulas": [{"formula": "SrMgIn", "space_group": "P4/nmm", "share_of_atoms": 0.429, "formation_energy_eV_per_atom": -0.428, "structure_is_by_analogy": true}, {"formula": "SrMg2In2", "space_group": "I4/mmm", "share_of_atoms": 0.357, "formation_energy_eV_per_atom": -0.382, "structure_is_from": "the Materials Project"}, {"formula": "Mg", "share_of_atoms": 0.214}], "energy_above_that_mixture_meV_per_atom": 7}, "notes_on_the_results": {"notes": ["The relaxed crystal is itself among the listed phases, one from Alexandria.", "No moments survive from a start with parallel spins."]}, "run_times": {"relaxation_and_ground_state": ["The learned potential PET-MAD, first guess at the structure, which DFT may not use (14 atoms): 13 s on 4 vCPUs (AMD EPYC).", "r²SCAN single point, 2 runs (14 atoms): 18 s (96 k-points, light settings) and 36 s (36 k-points, spin-polarised) on 4 vCPUs (AMD EPYC).", "r²SCAN single point, 2 runs (14 atoms): 10 s (96 k-points, spin-polarised, light settings) and 13 s (240 k-points) on 16 vCPUs (AMD EPYC).", "r²SCAN relaxation (14 atoms, 120 k-points, 5 steps): 19 s on 16 vCPUs (AMD EPYC).", "r²SCAN single point with band energies (14 atoms, 135 k-points, bands at 182 k-points): 26 s on 16 vCPUs (AMD EPYC).", "Together these used 23 vCPU-minutes."]}}